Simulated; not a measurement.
{"series": "Ions by the loss of NH2 from TiClₙ(NH2), in the gas", "what_changes": "the number of Cl ligands, n", "about": "These values are gathered from the members' own records, and the series may have further members that aren't given here. A pair of members is compared in the methods that have both. The methods disagree on it if two put it in opposite orders, each by more than any stated margin, and it's otherwise too close to tell if one is within that margin. Signs are counted likewise. A percentage is null where the mean size is within the margin. Agreement between methods doesn't show that they're right.", "quantities": [{"quantity": "the threshold at 0 K of dissociative attachment, with the electron on what is lost, in eV", "methods_and_checks": ["A threshold is the least energy that an electron has to bring for the parts at rest, with no barrier or resonance calculated, and a negative one means that the step gives out energy. Single points in PySCF, in a triple-zeta basis with diffuse functions (quadruple zeta for CCSD(T)), on ωB97X-D3(BJ) structures, with a shared spin–orbit shift and, unless the value is vertical, zero-point energy. A member may never have been made. Each ion has the lowest form that any start reached. Other isomers weren't searched for, and may lie lower. Thresholds of attachment aren't checked against measurements."], "members": [{"member": "e⁻ + Ti(NH2) → Ti + NH2⁻", "note": "The methods disagree on the spin of Ti: the quintet is lower in r²SCAN-D4, by up to 0.37 eV. The relaxed Ti is taken as the triplet in every method.", "ωB97M-V": 2.6, "PBE0-D3(BJ)": 3.09, "r²SCAN-D4": 3.46, "B2GP-PLYP-D3(BJ)": 2.58, "CCSD(T)": 2.53}, {"member": "e⁻ + TiCl(NH2) → TiCl + NH2⁻", "ωB97M-V": 3.36, "PBE0-D3(BJ)": 3.38, "r²SCAN-D4": 3.4, "B2GP-PLYP-D3(BJ)": 3.41, "CCSD(T)": 3.48}, {"member": "e⁻ + TiCl2(NH2) → TiCl2 + NH2⁻", "ωB97M-V": 3.12, "PBE0-D3(BJ)": 3.26, "r²SCAN-D4": 3.39, "B2GP-PLYP-D3(BJ)": 3.2, "CCSD(T)": 3.28}, {"member": "e⁻ + TiCl3(NH2) → TiCl3 + NH2⁻", "ωB97M-V": 2.53, "PBE0-D3(BJ)": 2.74, "r²SCAN-D4": 2.96, "B2GP-PLYP-D3(BJ)": 2.87, "CCSD(T)": 2.82}], "agreement": {"margin": 0.05, "all methods": {"on_each_member's_sign": {"agree": 4, "disagree": 0}, "on_each_pair's_order": {"agree": 2, "disagree": 3, "too_close_to_tell": 1}}, "PBE0-D3(BJ) against ωB97M-V": {"on_each_member's_sign": {"agree": 4, "disagree": 0}, "on_each_pair's_order": {"agree": 6, "disagree": 0}, "mean_difference": 0.215, "mean_absolute_difference_as_percent_of_the_mean_size": 7.4, "mean_absolute_difference_in_changes_between_members_as_percent_of_their_mean_size": 49.2}, "r²SCAN-D4 against ωB97M-V": {"on_each_member's_sign": {"agree": 4, "disagree": 0}, "on_each_pair's_order": {"agree": 3, "disagree": 2, "too_close_to_tell": 1}, "mean_difference": 0.4, "mean_absolute_difference_as_percent_of_the_mean_size": 13.8, "mean_absolute_difference_in_changes_between_members_as_percent_of_their_mean_size": 87.0}, "B2GP-PLYP-D3(BJ) against ωB97M-V": {"on_each_member's_sign": {"agree": 4, "disagree": 0}, "on_each_pair's_order": {"agree": 5, "disagree": 1}, "mean_difference": 0.113, "mean_absolute_difference_as_percent_of_the_mean_size": 4.2, "mean_absolute_difference_in_changes_between_members_as_percent_of_their_mean_size": 36.9}, "CCSD(T) against ωB97M-V": {"on_each_member's_sign": {"agree": 4, "disagree": 0}, "on_each_pair's_order": {"agree": 5, "disagree": 1}, "mean_difference": 0.125, "mean_absolute_difference_as_percent_of_the_mean_size": 5.5, "mean_absolute_difference_in_changes_between_members_as_percent_of_their_mean_size": 37.2}}}, {"quantity": "the threshold at 0 K of dissociative ionisation, in eV", "methods_and_checks": ["A threshold is the least energy that an electron has to bring for the parts at rest, with no barrier or resonance calculated, and a negative one means that the step gives out energy. Single points in PySCF, in a triple-zeta basis with diffuse functions (quadruple zeta for CCSD(T)), on ωB97X-D3(BJ) structures, with a shared spin–orbit shift and, unless the value is vertical, zero-point energy. A member may never have been made. Each ion has the lowest form that any start reached. Other isomers weren't searched for, and may lie lower. The check that follows covers only the members that are marked as within it. On 16 measured thresholds of dissociative ionisation (of halomethanes, three hydrides and three carbonyls), ωB97M-V is off by a mean of 0.25 eV (2.1%), which passes the limit of 3% that was set beforehand, as do its trends."], "members": [{"member": "e⁻ + Ti(NH2) → Ti⁺ + NH2 + 2 e⁻", "note": "ωB97M-V is 0.47 eV from CCSD(T) for this value, so the main value is unsure.", "ωB97M-V": 9.87, "PBE0-D3(BJ)": 10.05, "r²SCAN-D4": 10.11, "B2GP-PLYP-D3(BJ)": 10.05, "CCSD(T)": 10.34}, {"member": "e⁻ + TiCl(NH2) → TiCl⁺ + NH2 + 2 e⁻", "ωB97M-V": 10.94, "PBE0-D3(BJ)": 10.98, "r²SCAN-D4": 11.11, "B2GP-PLYP-D3(BJ)": 11.01, "CCSD(T)": 11.2}, {"member": "e⁻ + TiCl3(NH2) → TiCl3⁺ + NH2 + 2 e⁻", "ωB97M-V": 12.38, "PBE0-D3(BJ)": 12.26, "r²SCAN-D4": 12.16, "B2GP-PLYP-D3(BJ)": 12.27, "CCSD(T)": 12.4}], "agreement": {"margin": 0.05, "all methods": {"on_each_member's_sign": {"agree": 3, "disagree": 0}, "on_each_pair's_order": {"agree": 3, "disagree": 0}}, "PBE0-D3(BJ) against ωB97M-V": {"on_each_member's_sign": {"agree": 3, "disagree": 0}, "on_each_pair's_order": {"agree": 3, "disagree": 0}, "mean_difference": 0.0333, "mean_absolute_difference_as_percent_of_the_mean_size": 1.0, "mean_absolute_difference_in_changes_between_members_as_percent_of_their_mean_size": 12.0}, "r²SCAN-D4 against ωB97M-V": {"on_each_member's_sign": {"agree": 3, "disagree": 0}, "on_each_pair's_order": {"agree": 3, "disagree": 0}, "mean_difference": 0.0633, "mean_absolute_difference_as_percent_of_the_mean_size": 1.9, "mean_absolute_difference_in_changes_between_members_as_percent_of_their_mean_size": 18.3}, "B2GP-PLYP-D3(BJ) against ωB97M-V": {"on_each_member's_sign": {"agree": 3, "disagree": 0}, "on_each_pair's_order": {"agree": 3, "disagree": 0}, "mean_difference": 0.0467, "mean_absolute_difference_as_percent_of_the_mean_size": 1.1, "mean_absolute_difference_in_changes_between_members_as_percent_of_their_mean_size": 11.6}, "CCSD(T) against ωB97M-V": {"on_each_member's_sign": {"agree": 3, "disagree": 0}, "on_each_pair's_order": {"agree": 3, "disagree": 0}, "mean_difference": 0.25, "mean_absolute_difference_as_percent_of_the_mean_size": 2.3, "mean_absolute_difference_in_changes_between_members_as_percent_of_their_mean_size": 17.9}}}, {"quantity": "the threshold at 0 K of dissociative attachment, with the electron on what remains, in eV", "methods_and_checks": ["A threshold is the least energy that an electron has to bring for the parts at rest, with no barrier or resonance calculated, and a negative one means that the step gives out energy. Single points in PySCF, in a triple-zeta basis with diffuse functions (quadruple zeta for CCSD(T)), on ωB97X-D3(BJ) structures, with a shared spin–orbit shift and, unless the value is vertical, zero-point energy. A member may never have been made. Each ion has the lowest form that any start reached. Other isomers weren't searched for, and may lie lower. Thresholds of attachment aren't checked against measurements."], "members": [{"member": "e⁻ + Ti(NH2) → Ti⁻ + NH2", "ωB97M-V": 3.21, "PBE0-D3(BJ)": 3.25, "r²SCAN-D4": 3.16, "B2GP-PLYP-D3(BJ)": 3.34, "CCSD(T)": 3.35}, {"member": "e⁻ + TiCl(NH2) → TiCl⁻ + NH2", "ωB97M-V": 2.86, "PBE0-D3(BJ)": 2.95, "r²SCAN-D4": 3.05, "B2GP-PLYP-D3(BJ)": 2.92, "CCSD(T)": 2.91}, {"member": "e⁻ + TiCl3(NH2) → TiCl3⁻ + NH2", "note": "ωB97M-V is 0.57 eV from CCSD(T) for this value, so the main value is unsure. CCSD(T) is unsure, since its triples move it by 0.92 eV for this value.", "ωB97M-V": 1.02, "PBE0-D3(BJ)": 1.24, "r²SCAN-D4": 1.66, "B2GP-PLYP-D3(BJ)": 1.51, "CCSD(T)": 1.59}], "agreement": {"margin": 0.05, "all methods": {"on_each_member's_sign": {"agree": 3, "disagree": 0}, "on_each_pair's_order": {"agree": 3, "disagree": 0}}, "PBE0-D3(BJ) against ωB97M-V": {"on_each_member's_sign": {"agree": 3, "disagree": 0}, "on_each_pair's_order": {"agree": 3, "disagree": 0}, "mean_difference": 0.117, "mean_absolute_difference_as_percent_of_the_mean_size": 4.9, "mean_absolute_difference_in_changes_between_members_as_percent_of_their_mean_size": 8.2}, "r²SCAN-D4 against ωB97M-V": {"on_each_member's_sign": {"agree": 3, "disagree": 0}, "on_each_pair's_order": {"agree": 3, "disagree": 0}, "mean_difference": 0.26, "mean_absolute_difference_as_percent_of_the_mean_size": 12.4, "mean_absolute_difference_in_changes_between_members_as_percent_of_their_mean_size": 31.5}, "B2GP-PLYP-D3(BJ) against ωB97M-V": {"on_each_member's_sign": {"agree": 3, "disagree": 0}, "on_each_pair's_order": {"agree": 3, "disagree": 0}, "mean_difference": 0.227, "mean_absolute_difference_as_percent_of_the_mean_size": 9.6, "mean_absolute_difference_in_changes_between_members_as_percent_of_their_mean_size": 19.6}, "CCSD(T) against ωB97M-V": {"on_each_member's_sign": {"agree": 3, "disagree": 0}, "on_each_pair's_order": {"agree": 3, "disagree": 0}, "mean_difference": 0.253, "mean_absolute_difference_as_percent_of_the_mean_size": 10.7, "mean_absolute_difference_in_changes_between_members_as_percent_of_their_mean_size": 23.7}}}]}